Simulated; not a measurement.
{"formula": "CaCrNiP2", "space_group": "I-4m2", "property": "relaxed structure and formation energy", "method": {"name": "r²SCAN", "program": "dft", "known_error": "On magnetic metals in our tests, it missed measured formation enthalpies by 0.08 eV per atom and volumes by 2% on average. Its competing phases and elements may have used any of our builds. Put on one zero, their energies agreed within 0.13 meV per atom in nine of ten, but about one magnetic run in fifty ended in another state."}, "notes": ["A learned potential took the relaxation's first steps, and DFT finished it. No distortion of lower symmetry was looked for, except any that an order of spins or orbitals brings, so the crystal may be unstable against one.", "The hull is built from a list of measured and predicted phases of these elements, in the same method. Most of those were relaxed by a learned potential and then loosely by DFT, which in a few left the potential's cell as it was.", "In our tests the cohesive energies of 22 transition metals missed by 0.4 eV per atom on average, and a compound carries its elements' errors in proportion.", "The states at the Fermi level are averaged over about 0.1 eV.", "Our list of phases has no other structure of this formula, so none was compared.", "r²SCAN puts the magnetic metals Cr, Fe and Co too low in energy beside many of their compounds, so one that has been made can seem unstable, most of all where that element is among its competing phases. In our tests, the formation energies of CoSb, Co₂P, Zr₂Co, HfCo₂, FeGe, FeSi and Cr₃Si lay about 0.1 to 0.2 eV per atom above measured ones, but those of Pt's alloys with Cr or Fe (CrPt₃, FePt, FePt₃ and Fe₃Pt) lay about as far below.", "r²SCAN can give a metal moments that are too large, or that the real one lacks, and can choose the wrong order."], "structure": {"cell": {"a": 3.774, "c": 11.475}, "sites": [["Ca", "2a", 0, 0, 0], ["Cr", "2c", 0, 0.5, 0.25], ["Ni", "2d", 0, 0.5, 0.75], ["P", "4e", 0, 0, 0.3625]], "relaxed_in": "r²SCAN", "before_relaxation": {"source": "a calculated one from the Alexandria database", "space_group": "I-4m2", "cell": {"a": 3.836, "c": 10.689}, "sites": [["Ca", "2a", 0, 0, 0], ["Cr", "2c", 0, 0.5, 0.25], ["Ni", "2d", 0, 0.5, 0.75], ["P", "4e", 0, 0, 0.3615]]}}, "values": {"formation_energy_eV_per_atom": -0.847, "energy_above_hull_meV_per_atom": 34, "cohesive_energy_eV_per_atom": 4.25, "band_gap_eV": 0.0, "states_at_fermi_level_per_eV_per_atom": 0.25, "unenhanced_sommerfeld_coefficient_mJ_per_K2_per_mol_of_atoms": 0.59, "density_g_per_cm3": 4.32, "volume_Å3_per_atom": 16.34, "magnetic_order": "ferrimagnetic", "kind_of_order_is_decided_in_this_method": true, "net_moment_μB_per_formula_unit": 1.97, "dimensions_of_bonding": 3, "is_polar": false, "nearest_neighbours_Å": {"Cr–P": 2.29, "Ni–P": 2.29, "Ca–P": 3.1}, "neighbours": {"Ca": "8 P at 3.10 Å [CaP₈ cube]", "Cr": "4 P at 2.29 Å and 4 Ni at 2.67 Å [CrP₄ tetrahedron]", "Ni": "4 P at 2.29 Å and 4 Cr at 2.67 Å [NiP₄ tetrahedron]", "P": "2 Cr at 2.29 Å, 2 Ni at 2.29 Å and 4 Ca at 3.10 Å"}, "shortest_distances_of_other_pairs_Å": {"Ca–Cr": 3.43, "Ca–Ni": 3.43, "Ca–Ca": 3.77, "Cr–Cr": 3.77, "Ni–Ni": 3.77}, "lowest_mixture_of_other_formulas": [{"formula": "CrNiP", "space_group": "Pnma", "share_of_atoms": 0.6, "formation_energy_eV_per_atom": -0.612, "structure_is_from": "the Materials Project"}, {"formula": "CaP", "space_group": "P-62m", "share_of_atoms": 0.4, "formation_energy_eV_per_atom": -1.283, "structure_is_from": "the Materials Project"}], "energy_above_that_mixture_meV_per_atom": 34}, "notes_on_the_results": {"notes": ["Through its 8 P, Ca shares faces with 4 Ca, edges with 4 Ca, 4 Cr and 4 Ni, and corners with 8 Cr and 8 Ni. Through its 4 P, Cr shares edges with 4 Ca and 4 Ni, and corners with 8 Ca and 4 Cr (Cr–P–Cr 111°). Through its 4 P, Ni shares edges with 4 Ca and 4 Cr, and corners with 8 Ca and 4 Ni (Ni–P–Ni 111°).", "The formation energy is relative to fcc Ca, antiferromagnetic bcc Cr, ferromagnetic fcc Ni and black P (measured enthalpies usually start from red P or else from white P, which lies higher).", "Its electrons could fill whole bands, but these overlap the next by at least 1.57 eV."]}, "run_times": {"relaxation_and_ground_state": ["The learned potential PET-OMat, first guess at the structure, which DFT may not use (5 atoms): 12 s on 4 vCPUs (AMD EPYC).", "r²SCAN single point, 3 runs (spin-polarised): from 18 s (5 atoms, 147 k-points) to 32 s (10 atoms, 288 k-points, light settings) on 4 vCPUs (AMD EPYC), summing to 76 s.", "r²SCAN relaxation, 2 runs (5 atoms, 512 k-points): 11 s (7 steps) and 29 s (spin-polarised, 6 steps) on 4 vCPUs (AMD EPYC).", "r²SCAN single point, 10 runs: from 9 s (5 atoms, 576 k-points, light settings) to 36 s (10 atoms, 288 k-points, spin-polarised, light settings) on 4 vCPUs (AMD EPYC), summing to 2.8 min.", "r²SCAN single point, 4 runs (spin-polarised): from 12 s (10 atoms, 288 k-points, light settings) to 32 s (20 atoms, 392 k-points) on 16 vCPUs (AMD EPYC), summing to 72 s.", "r²SCAN single point with band energies (5 atoms, 1,568 k-points, bands at 210 k-points, spin-polarised): 19 s on 16 vCPUs (AMD EPYC).", "r²SCAN single point with band energies, 2 runs (5 atoms, 1,568 k-points, spin-polarised): 18 s (bands at 17 k-points) and 19 s (bands at 6 k-points) on 4 vCPUs (AMD EPYC).", "Together these used 46 vCPU-minutes."]}}